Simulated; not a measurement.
{"material": "amorphous Ge₂₅Se₅₀Te₂₅", "nominal_atomic_percent": {"Ge": 25.0, "Se": 50.0, "Te": 25.0}, "how_its_cells_were_made": "A learned potential (a NEP) cooled 6 melts of about 100 atoms (starting temperature 1200 K) at 0.7 K/ps, under 0.3 GPa, and another, PET-MAD, annealed them. VASP, in r²SCAN+rVV10 without spin, then relaxed each glass's atoms and volume at 0 K. The melts were cooled under a load, which was chosen to bring six trial glasses near their measured densities. So fast a quench leaves more disorder than a real glass has, and the composition may really crystallise or unmix.", "cell": "Number 6 of 6. One cell's values scatter about the glass's.", "atoms_in_the_cell": {"Ge": 25, "Se": 50, "Te": 25}, "structure": {"method": "A learned potential's quench, last relaxed in r²SCAN+rVV10 by our DFT code.", "cubic_cell_side_angstrom": 14.746, "positions_angstrom": {"Ge": [[13.18, 12.97, 8.02], [0.28, 0.44, 13.73], [13.58, 12.1, 0.02], [5.92, 8.69, 13.76], [9.54, 8.55, 14.58], [10.0, 12.46, 0.32], [1.4, 5.12, 3.87], [8.46, 9.41, 7.22], [0.18, 7.82, 9.78], [1.18, 4.36, 9.77], [9.04, 3.39, 11.0], [3.45, 13.95, 11.9], [2.37, 12.72, 0.41], [12.59, 3.52, 10.72], [11.79, 9.11, 8.87], [8.4, 14.03, 3.18], [13.03, 8.65, 0.89], [13.84, 2.19, 2.06], [6.45, 4.46, 13.86], [6.22, 13.58, 10.54], [0.14, 0.86, 10.02], [14.56, 8.22, 3.5], [8.21, 10.95, 12.38], [14.58, 9.79, 6.66], [8.79, 11.61, 5.11]], "Se": [[14.08, 6.14, 4.53], [9.64, 8.09, 8.79], [12.7, 1.12, 10.89], [8.93, 1.06, 11.51], [8.55, 11.76, 7.46], [6.82, 12.53, 4.17], [13.36, 1.93, 14.43], [0.83, 2.4, 8.41], [12.82, 10.11, 13.78], [12.6, 9.51, 3.07], [9.84, 12.64, 12.7], [12.73, 7.85, 10.66], [0.88, 9.87, 8.77], [0.52, 13.46, 9.17], [4.48, 2.84, 13.95], [9.19, 9.27, 4.96], [10.59, 5.71, 4.92], [10.91, 4.15, 12.26], [14.16, 13.22, 12.77], [6.26, 8.49, 7.56], [11.58, 2.6, 2.66], [7.19, 4.71, 11.46], [8.28, 3.02, 0.05], [6.97, 6.34, 3.65], [0.49, 7.84, 1.26], [12.0, 13.44, 1.13], [8.33, 14.04, 0.81], [8.13, 1.58, 3.81], [7.01, 11.29, 10.37], [9.72, 10.37, 1.41], [1.4, 9.27, 4.95], [3.14, 6.67, 3.53], [5.74, 7.8, 11.54], [0.37, 6.0, 8.22], [6.57, 10.95, 14.07], [13.83, 11.94, 6.0], [12.69, 8.37, 6.79], [9.57, 3.4, 8.62], [9.43, 8.93, 12.22], [3.7, 8.66, 14.62], [14.57, 4.36, 11.73], [3.96, 13.39, 9.67], [2.74, 11.96, 12.91], [14.08, 1.05, 5.74], [2.05, 3.54, 5.52], [5.6, 14.68, 12.6], [10.36, 13.07, 4.1], [1.97, 0.31, 0.63], [1.78, 1.17, 11.9], [0.61, 11.59, 1.5]], "Te": [[4.49, 12.38, 1.79], [6.64, 2.22, 1.82], [3.83, 9.16, 10.63], [5.04, 4.85, 2.89], [5.92, 3.37, 6.63], [11.4, 6.77, 0.24], [11.81, 11.57, 9.73], [1.66, 7.99, 11.9], [2.54, 13.11, 5.35], [3.85, 9.73, 2.17], [0.94, 3.95, 1.61], [14.61, 0.07, 3.44], [5.29, 9.35, 5.4], [3.2, 4.89, 13.14], [3.66, 4.55, 10.42], [3.63, 4.88, 7.0], [4.23, 0.32, 4.41], [11.99, 0.32, 7.05], [8.25, 5.81, 5.86], [7.46, 7.11, 0.37], [7.88, 0.41, 9.26], [4.07, 11.45, 6.87], [4.98, 0.85, 7.04], [11.72, 3.41, 5.11], [11.83, 4.59, 8.45]]}}, "density": {"method": "The volume that VASP's r²SCAN+rVV10 gave after the learned potential's quench.", "known_error": "It was about 4% under the measured density in 32 chalcogenide glasses and films.", "g_per_cm3": 4.64}, "thermal_conductivity": {"method": "Calculated by the harmonic theory of Allen and Feldman, in r²SCAN+rVV10 without spin, by our plane-wave PAW DFT code. That relaxed the cell's atoms again at its volume, to 0.003 eV/Å, and found its force constants by perturbation theory, at 300 eV and Γ. They were interpolated to 4×4×4 wavevectors, with the long-ranged forces of the Born charges. A mode's diffusivity sums its couplings to the others by the heat flux, and we gave that sum's delta function a Gaussian's standard deviation of 0.34 meV, which is four spacings of the lower half of the modes. The modes have Bose–Einstein statistics, and the structure is frozen at every temperature. Anharmonicity, the long free paths of sound waves, any electrons' heat and a film's interfaces are left out.", "known_error": "It usually reads low, and it failed its check on changes. For about 35 chalcogenide glasses and films at room temperature, it gave a median of about 0.75 of the measured value, and 0.6 to 1.15 for eight in ten. Most bulk selenides read about 0.7, as did Ge₂Sb₂Te₅, the best-measured film, while one laboratory's films and two Te-rich glasses mostly read high. It followed the changes among bulk Ge–Ga–Se glasses, but among like tellurides it did worse than assuming none. Other temperatures are unchecked, and many such glasses soften or crystallise below 600 K.", "cautions": ["Some of these results are doubtful; see the notes after them."], "at_300_k_w_per_m_k": 0.142, "along_x_y_and_z_at_300_k_w_per_m_k": [0.156, 0.142, 0.129], "by_temperature_w_per_m_k": {"100 K": 0.13, "150 K": 0.137, "200 K": 0.14, "250 K": 0.142, "300 K": 0.142, "400 K": 0.143, "500 K": 0.144, "600 K": 0.144}, "notes_on_the_results": {"cautions": ["In this cell, some interpolated modes away from Γ are imaginary, and are left out."]}}, "dielectric_response": {"method": "Perturbation theory in r²SCAN+rVV10 by our DFT code, on one shifted k-point, with the ions' part from the harmonic modes at Γ. One soft mode can dominate that part in a cell.", "known_error": "These weren't checked against measurements, and defect levels in a quenched cell's gap can inflate them. In 99 chalcogenide cells the electronic constant was a median 6% above that of a method in VASP, and the static one 9%. In this cell, the program warned that the k-points may be too few for this response.", "electronic_dielectric_constant": 8.24, "static_dielectric_constant": 11.7, "mean_born_charges_e": {"Ge": 2.47, "Se": -1.29, "Te": 0.1}}, "run_times": ["r²SCAN+rVV10 relaxation, perturbation theory with a field and Allen–Feldman sums in our DFT code (100 atoms): 1,214 s on 16 vCPUs (AMD EPYC)."]}